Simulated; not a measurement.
{"formula": "TiIrP", "space_group": "Pnma", "property": "plasma frequency and Fermi velocity", "method": {"name": "r²SCAN", "program": "The DFT code and BoltzTraP2 26.3.1", "known_error": "In our tests on 28 metals, its plasma frequencies missed the measured ones by 13% in the median and were mostly too high, most of all in the magnets Fe and FeSn, at 1.7 and 2.6 times the measured."}, "notes": ["BoltzTraP2 interpolated the bands from 540 irreducible k-points. The sums over the Fermi surface are at 300 K, without spin–orbit coupling. The plasma frequency is Drude's, unscreened. All electrons are taken to have one mean free path λ, which isn't calculated. Correlations that make electrons heavier are left out."], "values": {"plasma_frequency_eV": 1.52, "rms_fermi_velocity_1e5_m_per_s": 2.48, "resistivity_times_mean_free_path_1e-16_ohm_m2": 56.7, "lowest_plasma_frequency_eV": 1.19, "highest_plasma_frequency_eV": 1.76, "resistivity_times_mean_free_path_along_best_axis_1e-16_ohm_m2": 46.6, "resistivity_times_mean_free_path_along_worst_axis_1e-16_ohm_m2": 89.3}, "structure": {"cell": {"a": 6.268, "b": 3.716, "c": 7.133}, "sites": [["Ti", "4c", 0.0265, 0.25, 0.1728], ["Ir", "4c", 0.1458, 0.25, 0.566], ["P", "4c", 0.2565, 0.25, 0.8769]], "relaxed_in": "r²SCAN", "starting_structure": "a calculated one, made by putting other elements into a structure from the Materials Project or the Crystallography Open Database and relaxing it with the learned potential PET-OMat"}, "ground_state": {"method": "r²SCAN", "program": "dft", "energy_above_hull_meV_per_atom": 0, "magnetic_order": "none"}, "notes_on_the_results": {"notes": ["The plasma frequency is 1.76 eV along a, 1.56 along b and 1.19 along c, with a root mean square of 1.52. On their own k-mesh, these sums have 0.20 states per eV and atom at the Fermi level.", "The resistivity times λ is 46.6 × 10⁻¹⁶ Ω m² along a, 49.4 along b and 89.3 along c, with a harmonic mean of 56.7."]}, "run_times": {"this_property": ["r²SCAN single point with band energies, 5 runs (12 atoms, 280 k-points): from 9 s (bands at 90 k-points) to 19 s (bands at 540 k-points) on 16 vCPUs (AMD EPYC), summing to 70 s.", "BoltzTraP2, band interpolation and Boltzmann transport, 3 runs (12 atoms, 6 bands): from 4 s (90 irreducible k-points) to 6 s (540 irreducible k-points) on 4 vCPUs (AMD EPYC), summing to 14 s.", "Together these used 20 vCPU-minutes."]}}